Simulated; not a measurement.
{"formula": "Pr2SiO4Te", "space_group": "Pbcm", "property": "phonon spectrum", "method": {"name": "harmonic phonons by finite displacements in r²SCAN", "program": "Our DFT code for the forces and phonopy 4.13 for the interpolation, with our own scripts for the force constants and sums", "known_error": "In our tests of r²SCAN on insulators without moments, the highest optical frequency at Γ, without any longitudinal shift, was typically 1.3% from the measured one (91 crystals) and the entropy at 298 K 1.2% (62), with nine in ten within about 6 and 4%, but one soft polar mode was 30% too low."}, "notes": ["The force constants are from frozen waves at 8 distinct wavevectors, on a superlattice that is at least 12 Å across.", "The LO–TO splitting is from Born charges and ε∞ found by perturbation theory in our DFT code with r²SCAN.", "The optical frequencies at Γ are without the shift of the longitudinal modes.", "The sums over the modes are given whether or not the crystal survives to each temperature, and leave out anharmonicity and thermal expansion.", "The sums also lack the part of the 4f electrons that are held in the core.", "An instability between the calculated wavevectors could be missed, as could a weak one to a uniform strain.", "The Debye temperature is that of a Debye spectrum with the same mean frequency, and can lie far from the usual one, which rests on the sound waves.", "The dispersion's lines are in the reciprocal axes of the conventional cell, and run from Γ up to the wave that doubles the primitive cell. A point with * is interpolated, which is least sure for the lowest branches, and can make a real mode imaginary. At ζ = 0 the longitudinal modes have their shift for that direction. Only the lowest and the highest modes are listed, and … stands for the rest.", "Wavevectors q are in the reciprocal axes of the conventional cell.", "Our tests of these vibrations against measurement had no crystal with a partly filled 4f shell in the core.", "The values leave out spin–orbit coupling.", "The remaining notes are on the crystal's structure and ground state.", "Pr is calculated as trivalent, with its 4f electrons held in the core, so their moment and levels are left out. Its PAW file is pslibrary's, regenerated with an added f projector that was set by agreement with VASP.", "Pr's filled 4f level can really lie above the anions' bands, and narrow the gap greatly.", "The gap in r²SCAN is usually too narrow, unless a real 4f level lies inside it.", "The ground state's values with spin–orbit coupling are our DFT code's without it, plus the changes that VASP finds in r²SCAN, since our DFT code can't add it with our PAW files that hold 4f electrons in the core."], "values": {"has_imaginary_modes": false, "highest_frequency_cm-1": 960, "optical_frequencies_at_gamma_cm-1": [46, 56, 58, 60, 68, 84, 87, 96, 99, 101, 102, 103, 104, 105, 106, 108, 109, 111, 116, 117, 121, 123, 125, 131, 132, 139, 140, 142, 142, 144, 162, 170, 176, 190, 202, 206, 215, 221, 232, 232, 239, 242, 247, 251, 262, 262, 264, 265, 268, 275, 287, 293, 293, 304, 320, 344, 349, 352, 355, 356, 373, 420, 438, 439, 450, 455, 457, 483, 506, 512, 517, 519, 538, 542, 542, 543, 565, 805, 809, 816, 818, 819, 819, 833, 834, 894, 900, 903, 903, 904, 907, 907, 937], "highest_longitudinal_frequency_at_gamma_cm-1": 953, "frequencies_at_zone_boundary_cm-1": {"q = (0, 0, 1/2)": [40, 40, 42, 42, 55, 55, 70, 70, 74, 74, 97, 97, 102, 102, 104, 104, 106, 106, 108, 108, 116, 116, 120, 120, 134, 134, 134, 134, 138, 138, 143, 143, 148, 148, 171, 171, 197, 197, 211, 211, 226, 226, 236, 236, 249, 249, 259, 259, 270, 270, 272, 272, 290, 290, 294, 294, 312, 312, 348, 348, 355, 355, 366, 366, 438, 438, 448, 448, 453, 453, 492, 492, 516, 516, 539, 539, 543, 543, 555, 555, 813, 813, 816, 816, 827, 827, 831, 831, 898, 898, 905, 905, 906, 906, 932, 932], "q = (1/2, 0, 0)": [44, 46, 62, 64, 66, 67, 69, 75, 81, 90, 92, 97, 98, 100, 102, 104, 108, 117, 118, 120, 122, 123, 127, 128, 132, 136, 141, 142, 142, 142, 154, 161, 164, 178, 184, 186, 193, 197, 203, 215, 222, 230, 241, 243, 246, 248, 251, 259, 261, 262, 275, 278, 283, 288, 289, 297, 308, 324, 340, 347, 350, 352, 353, 355, 422, 424, 427, 442, 444, 465, 469, 492, 516, 523, 525, 540, 550, 563, 564, 565, 804, 809, 816, 818, 819, 822, 830, 831, 886, 897, 900, 903, 904, 916, 918, 960], "q = (1/2, 0, 1/2)": [48, 48, 61, 61, 73, 73, 79, 79, 81, 81, 92, 92, 105, 105, 107, 107, 108, 108, 118, 118, 120, 120, 127, 127, 136, 136, 143, 143, 146, 146, 153, 153, 176, 176, 178, 178, 192, 192, 209, 209, 225, 225, 239, 239, 255, 255, 258, 258, 263, 263, 275, 275, 282, 282, 291, 291, 316, 316, 347, 347, 347, 347, 355, 355, 426, 426, 432, 432, 458, 458, 477, 477, 520, 520, 536, 536, 555, 555, 563, 563, 812, 812, 816, 816, 821, 821, 827, 827, 890, 890, 901, 901, 912, 912, 935, 935], "q = (0, 1/2, 0)": [55, 55, 62, 62, 78, 78, 80, 80, 84, 84, 86, 86, 89, 89, 93, 93, 108, 108, 108, 108, 114, 114, 122, 122, 122, 122, 130, 130, 140, 140, 149, 149, 155, 155, 158, 158, 207, 207, 230, 230, 230, 230, 239, 239, 240, 240, 251, 251, 262, 262, 269, 269, 288, 288, 297, 297, 312, 312, 328, 328, 354, 354, 364, 364, 438, 438, 453, 453, 465, 465, 489, 489, 511, 511, 529, 529, 542, 542, 557, 557, 812, 812, 815, 815, 817, 817, 845, 845, 891, 891, 898, 898, 912, 912, 931, 931], "q = (0, 1/2, 1/2)": [61, 61, 61, 61, 69, 69, 69, 69, 84, 84, 84, 84, 94, 94, 94, 94, 109, 109, 109, 109, 119, 119, 119, 119, 130, 130, 130, 130, 143, 143, 143, 143, 155, 155, 155, 155, 218, 218, 218, 218, 234, 234, 234, 234, 245, 245, 245, 245, 264, 264, 264, 264, 291, 291, 291, 291, 320, 320, 320, 320, 362, 362, 362, 362, 444, 444, 444, 444, 477, 477, 477, 477, 522, 522, 522, 522, 550, 550, 550, 550, 814, 814, 814, 814, 830, 830, 830, 830, 895, 895, 895, 895, 922, 922, 922, 922], "q = (1/2, 1/2, 1/2)": [64, 64, 64, 64, 81, 81, 81, 81, 94, 94, 94, 94, 97, 97, 97, 97, 109, 109, 109, 109, 126, 126, 126, 126, 134, 134, 134, 134, 154, 154, 154, 154, 179, 179, 179, 179, 202, 202, 202, 202, 239, 239, 239, 239, 246, 246, 246, 246, 264, 264, 264, 264, 297, 297, 297, 297, 318, 318, 318, 318, 349, 349, 349, 349, 439, 439, 439, 439, 462, 462, 462, 462, 532, 532, 532, 532, 556, 556, 556, 556, 815, 815, 815, 815, 826, 826, 826, 826, 891, 891, 891, 891, 926, 926, 926, 926], "q = (1/2, 1/2, 0)": [67, 67, 68, 68, 74, 74, 82, 82, 87, 87, 95, 95, 99, 99, 101, 101, 105, 105, 116, 116, 117, 117, 128, 128, 134, 134, 137, 137, 148, 148, 159, 159, 176, 176, 179, 179, 198, 198, 213, 213, 236, 236, 241, 241, 242, 242, 248, 248, 260, 260, 265, 265, 293, 293, 302, 302, 310, 310, 326, 326, 345, 345, 352, 352, 434, 434, 444, 444, 451, 451, 475, 475, 518, 518, 545, 545, 551, 551, 559, 559, 812, 812, 814, 814, 819, 819, 835, 835, 888, 888, 894, 894, 919, 919, 933, 933]}, "dispersion_cm-1": {"(ζ, 0, 0)": {"ζ = 0": [0, 0, 0, 46, 56, 58, 60, 68, 84, 87, 96, 99, 101, 102, 103, 103, 105, "…", 903, 904, 907, 937, 953], "ζ = 1/4*": [35, 36, 45, 49, 61, 63, 73, 76, 82, 92, 95, 95, 97, 100, 101, "…", 903, 905, 913, 925, 957], "ζ = 1/2": [44, 46, 62, 64, 66, 67, 69, 75, 81, 90, 92, 97, 98, 100, 102, "…", 903, 904, 916, 918, 960]}, "(0, ζ, 0)": {"ζ = 0": [0, 0, 0, 46, 58, 60, 68, 73, 84, 87, 97, 99, 101, 102, 103, 103, 105, "…", 903, 904, 907, 907, 947], "ζ = 1/4*": [32, 32, 55, 60, 61, 66, 73, 80, 83, 86, 89, 95, 96, 97, 99, 100, "…", 902, 905, 911, 920, 941], "ζ = 1/2": [55, 55, 61, 61, 78, 78, 80, 80, 84, 84, 86, 86, 89, 89, 93, 93, 108, 108, 108, 108, 114, 114, 122, 122, 122, 122, 130, 130, 140, 140, "…", 845, 845, 891, 891, 898, 898, 912, 912, 931, 931]}, "(0, 0, ζ)": {"ζ = 0": [0, 0, 0, 56, 57, 58, 60, 68, 84, 87, 96, 99, 101, 102, 103, 103, 105, "…", 904, 907, 907, 925, 937], "ζ = 1/4*": [21, 21, 38, 52, 56, 60, 60, 63, 76, 93, 97, 98, 100, 100, 103, "…", 904, 906, 907, 928, 936], "ζ = 1/2": [40, 40, 42, 42, 55, 55, 70, 70, 74, 74, 97, 97, 102, 102, 104, 104, 106, 106, 108, 108, 116, 116, 120, 120, 134, 134, 134, 134, 138, 138, "…", 831, 831, 898, 898, 905, 905, 906, 906, 932, 932]}}, "density_of_states": {"bin_width_cm-1": 50, "percent_of_modes": [1, 13, 18, 6, 10, 10, 5, 4, 4, 4, 6, 3, 0, 0, 0, 0, 8, 3, 5, 0]}, "mean_frequency_cm-1": 349, "mean_frequency_by_element_cm-1": {"Pr": 127, "Si": 574, "O": 464, "Te": 105}, "debye_temperature_of_the_mean_frequency_K": 669, "widest_gap_cm-1": 239, "branch_groups": [{"branches": 64, "range_cm-1": [0, 373], "kinetic_energy_percent": {"O": 37, "Pr": 37, "Te": 19}}, {"branches": 16, "range_cm-1": [420, 565], "kinetic_energy_percent": {"O": 84, "Si": 15}}, {"branches": 8, "range_cm-1": [804, 858], "kinetic_energy_percent": {"O": 78, "Si": 21}}, {"branches": 8, "range_cm-1": [886, 960], "kinetic_energy_percent": {"O": 55, "Si": 45}}], "zero_point_energy_meV_per_atom": 64.9, "vibrational_free_energy_meV_per_atom": {"50 K": 65, "100 K": 62, "200 K": 49, "298 K": 29, "600 K": -70, "1000 K": -256}, "vibrational_entropy_J_per_K_mol_atoms": {"50 K": 2.3, "100 K": 7.4, "200 K": 16.4, "298 K": 23.5, "600 K": 38.4, "1000 K": 50.4}, "isochoric_heat_capacity_J_per_K_mol_atoms": {"50 K": 4.7, "100 K": 10.1, "200 K": 16.0, "298 K": 19.2, "600 K": 22.9, "1000 K": 24.2}, "isochoric_specific_heat_at_298_K_J_per_g_K": 0.306, "mean_on_site_force_constant_N_per_m": {"Pr": 164, "Si": 691, "O": 256, "Te": 94}, "rms_displacement_along_one_axis_at_298_K_Å": {"Pr": 0.076, "Si": 0.064, "O": 0.08, "Te": 0.087}, "rms_displacement_along_one_axis_at_0_K_Å": {"Pr": 0.034, "Si": 0.04, "O": 0.055, "Te": 0.038}, "rms_displacement_by_axis_at_298_K_Å": {"Pr": {"a": 0.069, "b": 0.076, "c": 0.081}, "Si": {"a": 0.061, "b": 0.068, "c": 0.064}, "O": {"a": 0.079, "b": 0.082, "c": 0.08}, "Te": {"a": 0.075, "b": 0.097, "c": 0.087}}}, "structure": {"cell": {"a": 6.373, "b": 7.293, "c": 11.302}, "sites": [["Pr", "4c", 0.1115, 0.25, 0], ["Pr", "4d", 0.3877, 0.5405, 0.25], ["Si", "4c", 0.6127, 0.25, 0], ["O", "8e", 0.234, 0.5794, 0.0356], ["O", "8e", 0.453, 0.2289, 0.614], ["Te", "4d", 0.0976, 0.9259, 0.25]], "relaxed_in": "r²SCAN", "starting_structure": "a measured one from the Crystallography Open Database"}, "ground_state": {"method": "r²SCAN", "program": "our DFT code", "energy_above_hull_meV_per_atom": 0, "magnetic_order_without_4f_moments": "none"}, "notes_on_the_results": {"notes": ["The zone's boundary is listed only where a wave doubles the cell. The softest mode there has 52% of its kinetic energy on Pr and 35% on Te, and moves the atoms mostly along b."]}, "run_times": {"this_property": ["Our DFT code, r²SCAN single point, 119 runs: from 16 s (32 atoms, 64 k-points) to 99 s (64 atoms, 32 k-points) on 16 vCPUs (AMD EPYC), summing to 2.1 h.", "Our DFT code, r²SCAN DFPT permittivity and Born charges with their ground state (32 atoms, 36 k-points, 192-point k-mesh for the field's response in a reduced basis): 7.9 min on 16 vCPUs (AMD EPYC).", "phonopy, phonon spectrum and thermal properties from given force constants (32 atoms): 6 s on 4 vCPUs (AMD EPYC).", "phonopy, phonon density of states from given force constants (32 atoms): 3 s on 4 vCPUs (AMD EPYC).", "phonopy, phonon dispersion from given force constants (32 atoms): 2 s on 4 vCPUs (AMD EPYC).", "Together these used 35 vCPU-hours."]}}